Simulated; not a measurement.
{"material": "amorphous Mg₀.₈Ba₀.₂O₁ on Ge", "family": "amorphous insulators on silicon, germanium and other cubic channels", "design": {"channel": "Ge", "host": "Mg", "guest": "Ba", "share": 0.2, "nitrogen": 0}, "what": "one periodic stack of amorphous Mg₀.₈Ba₀.₂O₁ and Ge(001), with two interfaces", "formula": "Ba15Mg60Ge88O91", "method": "A stack is periodic, with two abrupt interfaces on Ge(001), and has no native oxide, interlayer, hydrogen or fixed charge. The insulator has just enough extra anions to take the electrons of the faces' cut bonds. The insulator was melted and quenched between the faces by the learned potential PET-MAD, with every mass set to 25 u, under restraints that keep the channel whole, its back bonds free of anions, the anions apart and the film unpolarised. Then r²SCAN relaxed it for up to about eight steps at one k-point, with the channel's inner planes held, and lined up the two sides by the potentials at their atoms. The insulator's edges are medians over 6 cells of the glass alone, which PET-MAD quenched and r²SCAN relaxed. They are from PBE0 with 1/ε∞ of exact exchange, in one snapshot of PET-MAD's zero-point and 300 K vibrations. The channel's edges are HSE06's at r²SCAN's lattice, with the valence edge raised as spin–orbit coupling raises r²SCAN's. The code is our DFT code, but for the channel's lattice and spin–orbit shift and the glass's ε∞, which are VASP's.", "check_against_measurements": {"summary": "This method failed its check, against internal photoemission from one group on 12 channels and photoemission from seven groups on silicon. Between channels, a change in the insulator's conduction edge over the channel's valence edge was 0.68 eV off (root mean square), where 0.5 was allowed and predicting no change gives 0.70. A change of insulator was 0.69 eV off for electrons, against 0.64, and 0.87 for holes, against 0.92. Without silica, both were about twice as far off as predicting no change. Against internal photoemission, the conduction edges of insulators other than silica lay 0.5 eV too low on silicon, on average, and 0.5 eV too high on germanium. Barriers for holes were 0.7 eV too high on average, and Al₂O₃'s and HfO₂'s on silicon 0.9 to 2.3 eV too high. Nine of the alloy channels weren't compared, SiGe among them. The channel's gap, which the barrier for electrons subtracts, is unchecked, as are the density, the permittivity and the bonds.", "properties": {}}, "caveats": ["The potential feels no long-range field, and it sets where the ions near the interface end up, and so the interface's dipole. Melting eight pairs again in r²SCAN moved their mean barriers by up to 0.7 eV, and the standard errors leave that out.", "A stack has a gap if r²SCAN gives it over 0.3 eV at its one k-point. The others are averaged in, and the mean is unsound if they are the majority.", "By our own rule, a cell is partly crystallised if its cations' strongest Bragg peak is over half a perfect crystal's. Glassy ones have 0.15 to 0.4 of it, and some lie between.", "The hybrid's gaps of these glasses can miss those of real films by about 2 eV either way. Silica's is 9.9 eV against a measured 8.9 (Afanas'ev and Stesmans, 2000)."], "this_stack": {"electron_barrier_ev": 2.453, "hole_barrier_ev": 2.324, "r2scan_gap_at_one_k_point_ev": 0.929}, "mean_of_all_stacks": {"electron_barrier_ev": 2.576, "hole_barrier_ev": 2.198, "percent_with_a_gap": 90.0}, "partly_crystallised": false, "strongest_bragg_peak_of_the_cations": 0.2, "mean_atom_of_the_channel_faces": {"bonds_to_insulator_anions": 2.062, "bonds_to_insulator_cations": 0.25, "bonds_along_the_face": 0.0, "share_with_under_four_bonds": 0.0}, "largest_force_left_ev_angstrom": 0.084, "quench_ps": 14.4, "structure_from_learned_potential": {"lattice_angstrom": [[11.361, 0.0, 0.0], [0.0, 11.361, 0.0], [0.0, 0.0, 34.62]], "sites_fractional": [["Ge", 0.9848, 1.0, 0.4119], ["Ge", 0.2717, 0.2661, 0.4035], ["Ge", 0.0333, 0.5433, 0.404], ["Ge", 0.2651, 0.7362, 0.4133], ["Ge", 0.5078, 0.0307, 0.416], ["Ge", 0.7344, 0.2281, 0.4116], ["Ge", 0.4952, 0.4949, 0.4086], ["Ge", 0.7766, 0.7875, 0.4059], ["Ge", 0.1251, 0.381, 0.3678], ["Ge", 0.3834, 0.1252, 0.3667], ["Ge", 0.1359, 0.8804, 0.3756], ["Ge", 0.3825, 0.6278, 0.3669], ["Ge", 0.6375, 0.3801, 0.3711], ["Ge", 0.8728, 0.1258, 0.3681], ["Ge", 0.6179, 0.8875, 0.3722], ["Ge", 0.8846, 0.6455, 0.3655], ["Ge", 0.9991, 0.2521, 0.3287], ["Ge", 0.2518, 0.0, 0.3297], ["Ge", 0.0146, 0.7644, 0.3276], ["Ge", 0.2533, 0.5026, 0.3273], ["Ge", 0.5086, 0.257, 0.3284], ["Ge", 0.7471, 0.001, 0.3283], ["Ge", 0.5052, 0.7565, 0.3288], ["Ge", 0.7578, 0.5061, 0.3293], ["Ge", 0.125, 0.125, 0.2871], ["Ge", 0.375, 0.375, 0.2871], ["Ge", 0.125, 0.625, 0.2871], ["Ge", 0.375, 0.875, 0.2871], ["Ge", 0.625, 0.125, 0.2871], ["Ge", 0.875, 0.375, 0.2871], ["Ge", 0.625, 0.625, 0.2871], ["Ge", 0.875, 0.875, 0.2871], ["Ge", 0.0, 0.0, 0.2461], ["Ge", 0.25, 0.25, 0.2461], ["Ge", 0.0, 0.5, 0.2461], ["Ge", 0.25, 0.75, 0.2461], ["Ge", 0.5, 0.0, 0.2461], ["Ge", 0.75, 0.25, 0.2461], ["Ge", 0.5, 0.5, 0.2461], ["Ge", 0.75, 0.75, 0.2461], ["Ge", 0.125, 0.375, 0.2051], ["Ge", 0.375, 0.125, 0.2051], ["Ge", 0.125, 0.875, 0.2051], ["Ge", 0.375, 0.625, 0.2051], ["Ge", 0.625, 0.375, 0.2051], ["Ge", 0.875, 0.125, 0.2051], ["Ge", 0.625, 0.875, 0.2051], ["Ge", 0.875, 0.625, 0.2051], ["Ge", 0.0, 0.25, 0.1641], ["Ge", 0.25, 0.0, 0.1641], ["Ge", 0.0, 0.75, 0.1641], ["Ge", 0.25, 0.5, 0.1641], ["Ge", 0.5, 0.25, 0.1641], ["Ge", 0.75, 0.0, 0.1641], ["Ge", 0.5, 0.75, 0.1641], ["Ge", 0.75, 0.5, 0.1641], ["Ge", 0.125, 0.125, 0.1231], ["Ge", 0.375, 0.375, 0.1231], ["Ge", 0.125, 0.625, 0.1231], ["Ge", 0.375, 0.875, 0.1231], ["Ge", 0.625, 0.125, 0.1231], ["Ge", 0.875, 0.375, 0.1231], ["Ge", 0.625, 0.625, 0.1231], ["Ge", 0.875, 0.875, 0.1231], ["Ge", 0.0022, 0.999, 0.0782], ["Ge", 0.2506, 0.2481, 0.0831], ["Ge", 0.0036, 0.4977, 0.0804], ["Ge", 0.2472, 0.7532, 0.0791], ["Ge", 0.5075, 0.9933, 0.0805], ["Ge", 0.7588, 0.2417, 0.0811], ["Ge", 0.4977, 0.5033, 0.0832], ["Ge", 0.7476, 0.7533, 0.0827], ["Ge", 0.1313, 0.3689, 0.0402], ["Ge", 0.3823, 0.1287, 0.0435], ["Ge", 0.1261, 0.8757, 0.0331], ["Ge", 0.3793, 0.6307, 0.0403], ["Ge", 0.6287, 0.3735, 0.0472], ["Ge", 0.8833, 0.126, 0.034], ["Ge", 0.6481, 0.8862, 0.0373], ["Ge", 0.876, 0.631, 0.0429], ["Ge", 0.0365, 0.2335, 0.992], ["Ge", 0.2542, 0.0264, 0.9974], ["Ge", 0.9697, 0.7623, 0.9949], ["Ge", 0.2781, 0.4773, 0.003], ["Ge", 0.4916, 0.2751, 0.0052], ["Ge", 0.7852, 0.0017, 0.9825], ["Ge", 0.5313, 0.7347, 0.002], ["Ge", 0.7375, 0.508, 0.0073], ["O", 0.2579, 0.2314, 0.4531], ["Mg", 0.3424, 0.3887, 0.7086], ["O", 0.3448, 0.7528, 0.4561], ["O", 0.7992, 0.6922, 0.5811], ["Mg", 0.3194, 0.3483, 0.6276], ["Mg", 0.1442, 0.6273, 0.9302], ["O", 0.9382, 0.3761, 0.6977], ["O", 0.958, 0.9473, 0.8141], ["O", 0.7063, 0.6857, 0.9069], ["O", 0.154, 0.1315, 0.9735], ["Mg", 0.0232, 0.2709, 0.8132], ["O", 0.5437, 0.4588, 0.8994], ["O", 0.9777, 0.5119, 0.4505], ["Mg", 0.8995, 0.3866, 0.4793], ["Mg", 0.2011, 0.8402, 0.7187], ["O", 0.4432, 0.2156, 0.7438], ["O", 0.7859, 0.9783, 0.5998], ["O", 0.624, 0.1292, 0.4297], ["O", 0.8847, 0.5062, 0.8888], ["Mg", 0.8452, 0.5807, 0.6199], ["O", 0.4753, 0.9503, 0.8054], ["Ba", 0.5945, 0.7894, 0.5741], ["O", 0.2301, 0.0105, 0.7194], ["O", 0.6523, 0.9902, 0.9537], ["Mg", 0.6374, 0.5533, 0.9345], ["Ba", 0.136, 0.1464, 0.6692], ["O", 0.328, 0.7778, 0.7506], ["O", 0.8252, 0.5064, 0.5088], ["O", 0.3873, 0.757, 0.533], ["Mg", 0.6374, 0.4772, 0.7459], ["Mg", 0.4645, 0.3451, 0.7828], ["Mg", 0.5927, 0.6723, 0.6675], ["O", 0.8506, 0.0114, 0.5195], ["Mg", 0.8728, 0.8423, 0.5656], ["Mg", 0.8882, 0.0872, 0.5701], ["O", 0.182, 0.7349, 0.6743], ["Mg", 0.1768, 0.3747, 0.9185], ["O", 0.1898, 0.8432, 0.8314], ["O", 0.7378, 0.72, 0.4485], ["Mg", 0.5394, 0.4562, 0.6327], ["O", 0.2363, 0.4564, 0.6653], ["Mg", 0.7845, 0.8728, 0.489], ["O", 0.6966, 0.3425, 0.7101], ["Mg", 0.1303, 0.5075, 0.574], ["Mg", 0.1282, 0.0132, 0.8369], ["Mg", 0.8034, 0.4834, 0.6928], ["Mg", 0.1915, 0.1898, 0.5753], ["O", 0.7248, 0.7756, 0.8151], ["Ba", 0.3843, 0.6037, 0.8821], ["O", 0.5844, 0.1257, 0.6632], ["O", 0.0127, 0.4465, 0.8095], ["Mg", 0.9763, 0.1737, 0.9029], ["Mg", 0.2692, 0.206, 0.766], ["O", 0.794, 0.2386, 0.5623], ["Ba", 0.706, 0.5496, 0.8419], ["O", 0.4514, 0.2698, 0.508], ["O", 0.0218, 0.1785, 0.591], ["O", 0.2942, 0.176, 0.6222], ["O", 0.3233, 0.3149, 0.8105], ["O", 0.0216, 0.8172, 0.7321], ["O", 0.5485, 0.1387, 0.8886], ["O", 0.4356, 0.0079, 0.4609], ["O", 0.5282, 0.017, 0.592], ["Ba", 0.45, 0.9883, 0.7294], ["O", 0.0678, 0.0164, 0.896], ["O", 0.506, 0.5125, 0.4585], ["O", 0.8679, 0.9025, 0.4296], ["Mg", 0.4483, 0.0255, 0.8572], ["O", 0.7639, 0.4545, 0.9606], ["Mg", 0.3825, 0.377, 0.5494], ["Mg", 0.2889, 0.6155, 0.6525], ["Mg", 0.1039, 0.4228, 0.6999], ["O", 0.4969, 0.7698, 0.9541], ["O", 0.6539, 0.834, 0.6627], ["Mg", 0.2479, 0.2304, 0.8515], ["Ba", 0.6449, 0.4129, 0.5334], ["O", 0.0782, 0.2826, 0.8694], ["Mg", 0.0234, 0.4535, 0.8638], ["O", 0.957, 0.789, 0.8812], ["O", 0.6221, 0.6072, 0.9897], ["Ba", 0.1512, 0.8249, 0.5358], ["O", 0.9946, 0.2738, 0.5067], ["Mg", 0.8775, 0.6636, 0.9115], ["Mg", 0.6338, 0.985, 0.635], ["O", 0.231, 0.3669, 0.5761], ["O", 0.7006, 0.5243, 0.6472], ["O", 0.493, 0.3293, 0.5938], ["Mg", 0.9156, 0.9341, 0.9146], ["Mg", 0.6406, 0.8437, 0.9158], ["Ba", 0.7852, 0.2417, 0.638], ["O", 0.0221, 0.0831, 0.4526], ["Mg", 0.086, 0.72, 0.6267], ["Mg", 0.4578, 0.8526, 0.4899], ["O", 0.0206, 0.846, 0.5951], ["Mg", 0.2289, 0.1013, 0.9161], ["O", 0.3039, 0.2666, 0.9065], ["Mg", 0.1335, 0.5464, 0.4821], ["O", 0.9541, 0.4768, 0.5864], ["Mg", 0.3572, 0.1352, 0.4921], ["Mg", 0.5054, 0.0715, 0.9418], ["O", 0.894, 0.2535, 0.7756], ["Mg", 0.8919, 0.1425, 0.4874], ["O", 0.1483, 0.6328, 0.4274], ["O", 0.8017, 0.2629, 0.4559], ["Ba", 0.0099, 0.0412, 0.7528], ["Mg", 0.844, 0.25, 0.7223], ["Mg", 0.3842, 0.3731, 0.4694], ["Mg", 0.8532, 0.3721, 0.9223], ["Ba", 0.7554, 0.7642, 0.7437], ["Mg", 0.4782, 0.3006, 0.911], ["Ba", 0.7147, 0.2052, 0.8204], ["O", 0.453, 0.6909, 0.8153], ["Mg", 0.4673, 0.1604, 0.6192], ["O", 0.8701, 0.865, 0.9694], ["O", 0.8837, 0.1088, 0.6911], ["O", 0.8644, 0.0818, 0.9444], ["O", 0.4628, 0.5327, 0.5456], ["Mg", 0.5642, 0.8208, 0.8315], ["Mg", 0.8364, 0.8708, 0.8448], ["Mg", 0.9126, 0.605, 0.5466], ["O", 0.8964, 0.7631, 0.5128], ["Mg", 0.1254, 0.1822, 0.4868], ["Mg", 0.3748, 0.8518, 0.9263], ["Mg", 0.7205, 0.1061, 0.908], ["O", 0.6219, 0.3907, 0.7957], ["Mg", 0.9411, 0.4487, 0.7591], ["O", 0.2812, 0.4821, 0.4922], ["O", 0.9446, 0.6527, 0.6591], ["O", 0.0116, 0.3006, 0.9456], ["Mg", 0.5514, 0.2533, 0.6996], ["O", 0.3931, 0.3828, 0.9866], ["O", 0.7601, 0.9524, 0.8851], ["O", 0.2162, 0.5015, 0.9578], ["O", 0.8185, 0.2383, 0.8861], ["O", 0.2834, 0.0623, 0.8637], ["O", 0.5422, 0.2255, 0.9606], ["O", 0.1983, 0.3014, 0.7257], ["O", 0.6193, 0.8814, 0.5066], ["O", 0.0797, 0.6057, 0.5294], ["O", 0.2237, 0.108, 0.525], ["Mg", 0.8582, 0.6374, 0.4762], ["O", 0.9979, 0.6742, 0.9544], ["Ba", 0.0259, 0.7324, 0.8014], ["O", 0.3407, 0.006, 0.9522], ["O", 0.4538, 0.3553, 0.6684], ["O", 0.5851, 0.6414, 0.7237], ["Ba", 0.8861, 0.8908, 0.6581], ["Mg", 0.3984, 0.6079, 0.4977], ["O", 0.4576, 0.621, 0.6313], ["Ba", 0.2268, 0.5059, 0.7929], ["O", 0.237, 0.7627, 0.9167], ["O", 0.4933, 0.8737, 0.8841], ["Mg", 0.952, 0.3165, 0.5626], ["Mg", 0.1248, 0.8418, 0.8847], ["O", 0.1432, 0.1507, 0.8021], ["O", 0.0778, 0.5457, 0.7387], ["Mg", 0.4466, 0.6518, 0.7575], ["Mg", 0.0446, 0.6705, 0.7038], ["Ba", 0.622, 0.0963, 0.5342], ["O", 0.4156, 0.4813, 0.7504], ["O", 0.8041, 0.5483, 0.7465], ["Mg", 0.3412, 0.8307, 0.8048], ["O", 0.3887, 0.3719, 0.4116], ["O", 0.1645, 0.5234, 0.8839], ["Mg", 0.3734, 0.6391, 0.5778], ["O", 0.2156, 0.639, 0.5994]]}, "structure_after_r2scan": {"lattice_angstrom": [[11.361, 0.0, 0.0], [0.0, 11.361, 0.0], [0.0, 0.0, 34.62]], "sites_fractional": [["Ge", 0.972, 0.994, 0.4147], ["Ge", 0.2657, 0.2617, 0.403], ["Ge", 0.0262, 0.5399, 0.4033], ["Ge", 0.2552, 0.7321, 0.413], ["Ge", 0.503, 0.0267, 0.4158], ["Ge", 0.7297, 0.221, 0.4133], ["Ge", 0.4883, 0.4872, 0.4095], ["Ge", 0.7663, 0.7794, 0.4044], ["Ge", 0.1209, 0.3785, 0.3682], ["Ge", 0.3792, 0.1231, 0.3666], ["Ge", 0.1296, 0.8808, 0.3773], ["Ge", 0.3778, 0.6238, 0.3681], ["Ge", 0.6346, 0.3761, 0.3729], ["Ge", 0.869, 0.1219, 0.3693], ["Ge", 0.6122, 0.8838, 0.3716], ["Ge", 0.8808, 0.6429, 0.3646], ["Ge", 0.9957, 0.2489, 0.3286], ["Ge", 0.2482, 0.9972, 0.3294], ["Ge", 0.0132, 0.7633, 0.3277], ["Ge", 0.2509, 0.4996, 0.3274], ["Ge", 0.5068, 0.255, 0.3287], ["Ge", 0.7444, 0.9987, 0.3282], ["Ge", 0.5003, 0.7519, 0.3283], ["Ge", 0.7537, 0.5015, 0.3291], ["Ge", 0.125, 0.125, 0.2871], ["Ge", 0.375, 0.375, 0.2871], ["Ge", 0.125, 0.625, 0.2871], ["Ge", 0.375, 0.875, 0.2871], ["Ge", 0.625, 0.125, 0.2871], ["Ge", 0.875, 0.375, 0.2871], ["Ge", 0.625, 0.625, 0.2871], ["Ge", 0.875, 0.875, 0.2871], ["Ge", 0.0, 0.0, 0.2461], ["Ge", 0.25, 0.25, 0.2461], ["Ge", 0.0, 0.5, 0.2461], ["Ge", 0.25, 0.75, 0.2461], ["Ge", 0.5, 0.0, 0.2461], ["Ge", 0.75, 0.25, 0.2461], ["Ge", 0.5, 0.5, 0.2461], ["Ge", 0.75, 0.75, 0.2461], ["Ge", 0.125, 0.375, 0.2051], ["Ge", 0.375, 0.125, 0.2051], ["Ge", 0.125, 0.875, 0.2051], ["Ge", 0.375, 0.625, 0.2051], ["Ge", 0.625, 0.375, 0.2051], ["Ge", 0.875, 0.125, 0.2051], ["Ge", 0.625, 0.875, 0.2051], ["Ge", 0.875, 0.625, 0.2051], ["Ge", 0.0, 0.25, 0.1641], ["Ge", 0.25, 0.0, 0.1641], ["Ge", 0.0, 0.75, 0.1641], ["Ge", 0.25, 0.5, 0.1641], ["Ge", 0.5, 0.25, 0.1641], ["Ge", 0.75, 0.0, 0.1641], ["Ge", 0.5, 0.75, 0.1641], ["Ge", 0.75, 0.5, 0.1641], ["Ge", 0.125, 0.125, 0.1231], ["Ge", 0.375, 0.375, 0.1231], ["Ge", 0.125, 0.625, 0.1231], ["Ge", 0.375, 0.875, 0.1231], ["Ge", 0.625, 0.125, 0.1231], ["Ge", 0.875, 0.375, 0.1231], ["Ge", 0.625, 0.625, 0.1231], ["Ge", 0.875, 0.875, 0.1231], ["Ge", 0.9998, 0.9998, 0.0786], ["Ge", 0.248, 0.2489, 0.0832], ["Ge", 0.0017, 0.4974, 0.0811], ["Ge", 0.2451, 0.7532, 0.08], ["Ge", 0.5053, 0.9944, 0.0809], ["Ge", 0.7569, 0.2429, 0.0819], ["Ge", 0.4953, 0.5034, 0.0834], ["Ge", 0.7463, 0.7533, 0.0831], ["Ge", 0.1246, 0.3669, 0.0402], ["Ge", 0.3763, 0.126, 0.0435], ["Ge", 0.1192, 0.8712, 0.0335], ["Ge", 0.3711, 0.6273, 0.0408], ["Ge", 0.6226, 0.3696, 0.0475], ["Ge", 0.8743, 0.122, 0.0345], ["Ge", 0.6404, 0.8821, 0.0377], ["Ge", 0.8696, 0.6254, 0.0436], ["Ge", 0.0258, 0.2294, 0.9935], ["Ge", 0.2437, 0.0238, 0.9987], ["Ge", 0.96, 0.7555, 0.996], ["Ge", 0.2689, 0.4753, 0.003], ["Ge", 0.4833, 0.2727, 0.0056], ["Ge", 0.7711, 0.9941, 0.9847], ["Ge", 0.5224, 0.7313, 0.0037], ["Ge", 0.7276, 0.5062, 0.0079], ["O", 0.2477, 0.2207, 0.4522], ["Mg", 0.3197, 0.3904, 0.7083], ["O", 0.3323, 0.7493, 0.4563], ["O", 0.7995, 0.6939, 0.5792], ["Mg", 0.2918, 0.3479, 0.63], ["Mg", 0.1284, 0.6191, 0.9299], ["O", 0.9121, 0.3786, 0.7013], ["O", 0.9429, 0.9391, 0.8158], ["O", 0.6906, 0.6793, 0.9084], ["O", 0.1417, 0.1271, 0.9762], ["Mg", 0.9945, 0.2632, 0.8126], ["O", 0.5254, 0.4517, 0.9005], ["O", 0.969, 0.5033, 0.4494], ["Mg", 0.8967, 0.3765, 0.4789], ["Mg", 0.1831, 0.8512, 0.7187], ["O", 0.4165, 0.2128, 0.7421], ["O", 0.7578, 0.0154, 0.6075], ["O", 0.6189, 0.1222, 0.431], ["O", 0.8673, 0.4989, 0.8893], ["Mg", 0.8381, 0.5798, 0.6192], ["O", 0.4603, 0.9469, 0.8059], ["Ba", 0.5887, 0.7725, 0.5743], ["O", 0.2093, 0.0245, 0.7251], ["O", 0.637, 0.9846, 0.9561], ["Mg", 0.621, 0.5461, 0.9349], ["Ba", 0.106, 0.1469, 0.6689], ["O", 0.3064, 0.7803, 0.7503], ["O", 0.8151, 0.4949, 0.5072], ["O", 0.3814, 0.7462, 0.5322], ["Mg", 0.6026, 0.4732, 0.7465], ["Mg", 0.4387, 0.3357, 0.782], ["Mg", 0.5721, 0.6665, 0.6665], ["O", 0.8453, 0.9853, 0.5246], ["Mg", 0.8782, 0.8311, 0.5559], ["Mg", 0.8856, 0.0712, 0.5737], ["O", 0.1727, 0.7485, 0.6725], ["Mg", 0.158, 0.3676, 0.9174], ["O", 0.1736, 0.8364, 0.8317], ["O", 0.7221, 0.7098, 0.4463], ["Mg", 0.5248, 0.4494, 0.6296], ["O", 0.2114, 0.4627, 0.6656], ["Mg", 0.7742, 0.8594, 0.4863], ["O", 0.667, 0.3371, 0.7101], ["Mg", 0.1184, 0.5057, 0.575], ["Mg", 0.1082, 0.0051, 0.8362], ["Mg", 0.7688, 0.4722, 0.6935], ["Mg", 0.178, 0.1861, 0.5748], ["O", 0.7086, 0.7694, 0.8161], ["Ba", 0.3647, 0.5915, 0.8787], ["O", 0.5505, 0.1153, 0.6652], ["O", 0.9852, 0.4389, 0.808], ["Mg", 0.9593, 0.1666, 0.9035], ["Mg", 0.2402, 0.1908, 0.7622], ["O", 0.7969, 0.218, 0.5501], ["Ba", 0.6908, 0.5433, 0.8404], ["O", 0.4389, 0.2603, 0.5083], ["O", 0.0101, 0.1775, 0.5932], ["O", 0.2732, 0.1756, 0.6234], ["O", 0.2996, 0.3088, 0.8103], ["O", 0.0045, 0.821, 0.7303], ["O", 0.5312, 0.1301, 0.8899], ["O", 0.4305, 0.9998, 0.4606], ["O", 0.502, 0.0023, 0.5925], ["Ba", 0.4334, 0.9893, 0.7289], ["O", 0.0524, 0.0103, 0.8982], ["O", 0.501, 0.5026, 0.4597], ["O", 0.8538, 0.8943, 0.4294], ["Mg", 0.4302, 0.0191, 0.8576], ["O", 0.7505, 0.4498, 0.9616], ["Mg", 0.381, 0.3621, 0.5524], ["Mg", 0.2722, 0.62, 0.6515], ["Mg", 0.078, 0.427, 0.6997], ["O", 0.4841, 0.7691, 0.9566], ["O", 0.6374, 0.8258, 0.6608], ["Mg", 0.2238, 0.2213, 0.85], ["Ba", 0.6346, 0.3928, 0.5273], ["O", 0.0562, 0.2781, 0.8698], ["Mg", 0.0037, 0.4485, 0.8625], ["O", 0.9427, 0.7817, 0.8833], ["O", 0.6124, 0.6045, 0.9909], ["Ba", 0.1556, 0.8217, 0.5331], ["O", 0.9965, 0.2718, 0.5072], ["Mg", 0.8614, 0.6559, 0.912], ["Mg", 0.6059, 0.979, 0.6363], ["O", 0.2246, 0.3663, 0.5768], ["O", 0.686, 0.5249, 0.6459], ["O", 0.5014, 0.3086, 0.5931], ["Mg", 0.9021, 0.9266, 0.9165], ["Mg", 0.6254, 0.8374, 0.9163], ["Ba", 0.7554, 0.2274, 0.6356], ["O", 0.0013, 0.0698, 0.4575], ["Mg", 0.0772, 0.737, 0.6236], ["Mg", 0.4523, 0.8426, 0.4886], ["O", 0.0095, 0.8629, 0.591], ["Mg", 0.2126, 0.0938, 0.916], ["O", 0.2846, 0.2581, 0.907], ["Mg", 0.1223, 0.543, 0.4819], ["O", 0.941, 0.4696, 0.5856], ["Mg", 0.3476, 0.1257, 0.4916], ["Mg", 0.4899, 0.0643, 0.9425], ["O", 0.8603, 0.233, 0.7778], ["Mg", 0.8735, 0.1403, 0.4976], ["O", 0.1368, 0.6312, 0.4274], ["O", 0.7923, 0.2544, 0.4585], ["Ba", 0.9789, 0.0377, 0.7535], ["Mg", 0.8164, 0.2478, 0.7235], ["Mg", 0.3706, 0.3645, 0.47], ["Mg", 0.8372, 0.3653, 0.9226], ["Ba", 0.7322, 0.7577, 0.7433], ["Mg", 0.4597, 0.2921, 0.9104], ["Ba", 0.6863, 0.2012, 0.8224], ["O", 0.4346, 0.6878, 0.8145], ["Mg", 0.4441, 0.1502, 0.6185], ["O", 0.8598, 0.8585, 0.9725], ["O", 0.8609, 0.1121, 0.6906], ["O", 0.85, 0.074, 0.9471], ["O", 0.4555, 0.5198, 0.547], ["Mg", 0.5466, 0.8152, 0.8314], ["Mg", 0.8213, 0.8633, 0.8463], ["Mg", 0.9033, 0.5946, 0.5438], ["O", 0.8899, 0.7457, 0.5068], ["Mg", 0.1147, 0.171, 0.4859], ["Mg", 0.3602, 0.8423, 0.9269], ["Mg", 0.7055, 0.0972, 0.9095], ["O", 0.5941, 0.3854, 0.7971], ["Mg", 0.9173, 0.4576, 0.7571], ["O", 0.2709, 0.4806, 0.4896], ["O", 0.9409, 0.6646, 0.6542], ["O", 0.9975, 0.2936, 0.9474], ["Mg", 0.5221, 0.2511, 0.6978], ["O", 0.3897, 0.3862, 0.9889], ["O", 0.7468, 0.9432, 0.8878], ["O", 0.2058, 0.4946, 0.9577], ["O", 0.8002, 0.2298, 0.8884], ["O", 0.2647, 0.055, 0.8636], ["O", 0.5269, 0.22, 0.9608], ["O", 0.1733, 0.309, 0.727], ["O", 0.6123, 0.8695, 0.5069], ["O", 0.0725, 0.601, 0.5299], ["O", 0.2138, 0.0991, 0.5251], ["Mg", 0.8424, 0.6218, 0.4723], ["O", 0.9838, 0.6647, 0.956], ["Ba", 0.0115, 0.7311, 0.7988], ["O", 0.3247, 0.9991, 0.9534], ["O", 0.4297, 0.3595, 0.6668], ["O", 0.56, 0.6406, 0.7226], ["Ba", 0.8621, 0.8883, 0.6559], ["Mg", 0.393, 0.597, 0.498], ["O", 0.4413, 0.6146, 0.63], ["Ba", 0.2025, 0.4936, 0.7903], ["O", 0.2221, 0.7543, 0.9174], ["O", 0.4776, 0.8675, 0.885], ["Mg", 0.9431, 0.3094, 0.5617], ["Mg", 0.1104, 0.8343, 0.8848], ["O", 0.118, 0.1461, 0.8027], ["O", 0.0525, 0.5546, 0.7375], ["Mg", 0.4223, 0.6517, 0.7562], ["Mg", 0.0343, 0.6781, 0.7003], ["Ba", 0.611, 0.0794, 0.5375], ["O", 0.3984, 0.478, 0.7504], ["O", 0.771, 0.5429, 0.7474], ["Mg", 0.3235, 0.8288, 0.8043], ["O", 0.384, 0.3636, 0.4129], ["O", 0.1449, 0.5163, 0.8836], ["Mg", 0.3608, 0.6302, 0.5768], ["O", 0.2025, 0.6434, 0.5983]]}, "definitions": "The barrier for holes is the channel's valence edge less the insulator's, and that for electrons is the insulator's conduction edge less the channel's. By our own rule, the glass's valence edge passes over one filled level for every 20 anions, which in oxides usually puts it 0.2 to 0.7 eV under the highest, and with nitrogen can put it further. Its conduction edge passes over up to as many empty levels that are spread over fewer than ten atoms.", "run_times": ["r²SCAN and HSE06 on the channel's crystal in our DFT code (8 atoms): 44 s on 16 vCPUs (Intel Xeon).", "melt, quench and vibrations of the glass with PET-MAD, 6 runs (120 atoms): 1,067 to 2,972 s each on 4 vCPUs (AMD EPYC, Intel Xeon).", "r²SCAN relaxation of the glass in our DFT code, 6 runs (120 atoms): 136 to 436 s each on 16 vCPUs (AMD EPYC, Intel Xeon).", "levels of the glass in our DFT code, once with HSE06 and twice with dielectric-dependent PBE0, 6 runs (120 atoms): 425 to 1,077 s each on 16 vCPUs (AMD EPYC, Intel Xeon).", "melt and quench of the insulator on the channel with PET-MAD, 10 runs (254 atoms): 1,263 to 3,020 s each on 16 vCPUs (AMD EPYC).", "r²SCAN relaxation of the stack in our DFT code, 10 runs (254 atoms): 284 to 1,009 s each on 16 vCPUs (AMD EPYC, Intel Xeon)."]}